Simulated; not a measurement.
{"formula": "ScTe", "space_group": "P6_3/mmc", "property": "barrier to an atom's migration", "of": {"atom": "Sc", "mechanism": "vacancy", "path": "the easiest"}, "method": {"name": "r²SCAN in a supercell, on paths from nudged elastic bands in the learned potential PET-MAD", "program": "The DFT code, with UPET 0.3.1 and ASE 3.30 for the paths"}, "notes": ["The barrier is the least energy, above the lowest form of one isolated vacancy, at which the hops that were found join into an endless path. The energy to make the vacancy, its binding to other defects, and zero-point motion are left out.", "The supercell has 72 atoms and repeats every 12.4 Å, with the crystal's lattice held. The vacancy is neutral, since the crystal is a metal.", "The potential's own figures and the size corrections come from structures that the learned potential PET-MAD relaxed and DFT didn't. The potential was trained on r²SCAN.", "Each energy has its own size correction, for the strain between the defect and its periodic copies, which the potential finds in a cell of 216 atoms.", "The search follows a limited number of forms and hops, and can miss a lower path.", "Fixed settings of the search for hops, unless a run says otherwise: BFGS relaxes the defect's forms to 0.015 eV/Å or for 150 steps, whichever comes first. Each hop is first relaxed halfway along, in up to 5 of the roomiest ways past the atoms in between. Only hops that may bear on a barrier, and a few more, get a band, by one of those ways. Another way gets one only if its middle lies below that band's top, so a lower way can be missed. A band starts with 5 to 9 images between its ends, and has springs of 1 eV/Å² and the improved tangent. FIRE moves it to 0.3 eV/Å or for 25 steps, and then, with its top image climbing and looser limits for the others, to 0.04 eV/Å or for 80 steps. A band that passes a resting place is split there. A top image that hasn't settled is then moved on its own, by BFGS. A hop is given up if its ends relax to other places, if over 0.12 eV/Å is left on its top image, or if an atom jumps over 2.2 Å between images. In a larger cell BFGS relaxes each form and saddle to 0.01 eV/Å or for 110 steps, with a saddle kept from moving along its unstable mode, or along its band if none is found. It counts as lost there if its fastest atom's distance to one of its 4 nearest neighbours changes by over 0.3 Å. Any band still running 120 minutes into the search is stopped, and so is any relaxation at 180 minutes.", "Fixed settings of the denser bands in PET-MAD: up to 12 hops that still have no saddle, and may decide the easiest path or the barrier that was asked for, get such bands from two starts, and keep the lower. Those have 7 to 35 images between their ends, whatever number the run has set, and springs of 5 eV/Å². FIRE moves them whole for up to 250 steps, and only then do their top images climb, by BFGS. They are given up 220 minutes into the search, and in this potential the search's other two limits on time are 180 minutes longer than usual.", "Fixed settings of DFT's correction of a hop: it takes up to 10 quasi-Newton steps, which start from the potential's force constants and move no atom over 0.2 Å. They end once the next is predicted to change the energy by under 0.02 eV, or 0.06 after the last that is allowed, and that change is added. A saddle whose first forces reach 0.15 eV/Å (rms) is also tested by a step off it, if any step is left.", "The values leave out spin–orbit coupling.", "The remaining notes are on the crystal's structure and ground state.", "A real form can lie above another if it is made at high pressure or temperature. DFT can also misrank two forms, as r²SCAN puts rutile above anatase, and hcp Co above bcc."], "values": {"barrier_eV": 1.51, "path_crosses_the_crystal": "in the ab plane", "hops_calculated_in_DFT": [{"between": "two Sc sites", "length_Å": 4.13, "direction": "along a", "saddle_above_the_lowest_form_eV": 1.51}], "neighbours_of_the_moving_atom": {"at_the_limiting_saddle": "3 Te at 2.67 to 2.78 Å and 2 Sc at 3.22 to 3.38 Å", "nearest_other_atom_there": "Te at 3.38 Å", "nearest_Te_there_had_they_not_moved": "2.27 to 2.66 Å", "nearest_Te_when_it_is_on_its_lattice_site": "6 at 2.89 to 2.99 Å"}, "size_correction_in_the_barrier_eV": -0.04, "by_the_learned_potential_alone": {"barrier_eV": 1.4, "energies_along_the_limiting_hop_without_size_correction_eV": [0.0, 0.14, 0.49, 1.16, 1.44, 1.3, 1.45, 1.16, 0.53, 0.13, 0.0], "limiting_hop_bows_by_Å": 1.1}}, "structure": {"cell": {"a": 4.132, "c": 13.735}, "sites": [["Sc", "4f", "1/3", "2/3", 0.6192], ["Te", "2a", 0, 0, 0], ["Te", "2c", "1/3", "2/3", 0.25]], "relaxed_in": "r²SCAN", "starting_structure": "a measured one from the Crystallography Open Database"}, "ground_state": {"method": "r²SCAN", "program": "dft", "energy_above_hull_meV_per_atom": 19, "magnetic_order": "none"}, "notes_on_the_results": {"notes": ["In the potential, and before any correction for the cell's size, the limiting hop has a resting place on the way, 0.15 eV below the saddle.", "On the potential's vacancy and saddle, r²SCAN found forces of 0.08 eV/Å (rms). Relaxing them in r²SCAN moved atoms by up to 0.12 Å. That took 1 step for the vacancy and 2 steps for the saddle.", "Of 5 candidate hops, the potential has a finished band for each. With no correction for the cell's size, it has the limiting hop's top at 1.45 eV. The lowest hops that this calculation left to the potential are one of 3.59 Å along c, with its top at 1.73 eV; one of 4.05 Å, at 1.84 eV; one of 5.48 Å, at 1.90 eV.", "Joining hops into one network in all three directions takes 2.00 eV, by a calculation that rests partly on structures which only the potential relaxed.", "In the supercell the potential has 1.45 eV for the saddle that limits its own easiest path, and on the same structures, with no atom moved, a second potential, PET-OMat, has 1.48 eV.", "The remaining notes are on the crystal's structure and ground state.", "The crystal lies 19 meV per atom above another structure of this formula, one from the Materials Project in space group P6_3/mmc too but with its atoms arranged differently."]}, "run_times": {"this_property": ["The learned potential PET-MAD, relaxations and nudged elastic bands for a vacancy's hops, then single points of the smaller cell in PET-OMat (71 atoms, at least 5 paths, minima and saddles relaxed again with 215 atoms): 8.1 min on 16 vCPUs (AMD EPYC).", "The learned potential PET-MAD, finite-difference Hessian to precondition DFT's steps, 2 runs (71 atoms): 46 to 48 s each on 4 vCPUs (Intel Xeon).", "r²SCAN single point, 5 runs (71 atoms, 48 k-points): 91 s to 3.9 min each on 16 vCPUs (AMD EPYC), summing to 13 min.", "Together these used 5.9 vCPU-hours."]}}